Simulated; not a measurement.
{"formula": "SrPdZnGa2", "space_group": "I-4m2", "property": "relaxed structure and formation energy", "method": {"name": "r²SCAN", "program": "dft", "known_error": "On alloys and other crystals with few anions or none in our tests, it missed measured formation enthalpies by 0.05 eV per atom and volumes by 1.5% on average. Its competing phases and elements may have used any of our builds. Put on one zero, their energies agreed within 0.13 meV per atom in nine of ten, but about one magnetic run in fifty ended in another state."}, "notes": ["A learned potential took the relaxation's first steps, and DFT finished it. No distortion of lower symmetry was looked for, except any that an order of spins or orbitals brings, so the crystal may be unstable against one.", "The hull is built from a list of measured and predicted phases of these elements, in the same method. Most of those were relaxed by a learned potential and then loosely by DFT, which in a few left the potential's cell as it was.", "In our tests the cohesive energies of 22 transition metals missed by 0.4 eV per atom on average, and a compound carries its elements' errors in proportion.", "The states at the Fermi level are averaged over about 0.1 eV.", "Our list of phases has no other structure of this formula, so none was compared."], "structure": {"cell": {"a": 4.442, "c": 10.242}, "sites": [["Sr", "2a", 0, 0, 0], ["Pd", "2c", 0, 0.5, 0.25], ["Zn", "2d", 0, 0.5, 0.75], ["Ga", "4e", 0, 0, 0.3715]], "relaxed_in": "r²SCAN", "before_relaxation": {"source": "a calculated one from the Alexandria database", "space_group": "I-4m2", "cell": {"a": 4.49, "c": 10.321}, "sites": [["Sr", "2a", 0, 0, 0], ["Pd", "2c", 0, 0.5, 0.25], ["Zn", "2d", 0, 0.5, 0.75], ["Ga", "4e", 0, 0, 0.3719]]}}, "values": {"formation_energy_eV_per_atom": -0.559, "energy_above_hull_meV_per_atom": 41, "cohesive_energy_eV_per_atom": 3.17, "band_gap_eV": 0.0, "states_at_fermi_level_per_eV_per_atom": 0.54, "unenhanced_sommerfeld_coefficient_mJ_per_K2_per_mol_of_atoms": 1.28, "density_g_per_cm3": 6.55, "volume_Å3_per_atom": 20.21, "magnetic_order": "none", "dimensions_of_bonding": 3, "is_polar": false, "nearest_neighbours_Å": {"Pd–Ga": 2.55, "Zn–Ga": 2.55, "Sr–Pd": 3.39}, "neighbours": {"Sr": "4 Pd at 3.39 Å, 4 Zn at 3.39 Å and 8 Ga at 3.41 Å", "Pd": "4 Ga at 2.55 Å, 4 Zn at 3.14 Å and 4 Sr at 3.39 Å", "Zn": "4 Ga at 2.55 Å, 4 Pd at 3.14 Å and 4 Sr at 3.39 Å [distorted cuboctahedron]", "Ga": "2 Pd at 2.55 Å, 2 Zn at 2.55 Å, 1 Ga at 2.63 Å and 4 Sr at 3.41 Å"}, "lowest_mixture_of_other_formulas": [{"formula": "SrGa2", "space_group": "P6/mmm", "share_of_atoms": 0.6, "formation_energy_eV_per_atom": -0.602, "structure_is_from": "the Materials Project"}, {"formula": "PdZn", "space_group": "P4/mmm", "share_of_atoms": 0.4, "formation_energy_eV_per_atom": -0.596, "structure_is_from": "the Materials Project"}], "energy_above_that_mixture_meV_per_atom": 41}, "notes_on_the_results": {"notes": ["The formation energy is relative to fcc Sr (ferromagnetic in r²SCAN, unlike the real metal; the moments lower that metal by about 8 meV per Sr atom), fcc Pd (ferromagnetic in r²SCAN, unlike the real metal; the moments lower that metal by about 10 meV per Pd atom), hcp Zn and α-Ga.", "No lower state came from starting with parallel spins."]}, "run_times": {"relaxation_and_ground_state": ["The learned potential PET-MAD, first guess at the structure, which DFT may not use (5 atoms): 16 s on 4 vCPUs (Intel Xeon).", "r²SCAN single point, 5 runs (5 atoms): from 9 s (400 k-points, light settings) to 14 s (864 k-points) on 4 vCPUs (AMD EPYC), summing to 58 s.", "r²SCAN relaxation, 2 runs (5 atoms): 11 s (400 k-points, 4 steps) and 26 s (864 k-points, 5 steps) on 4 vCPUs (AMD EPYC).", "r²SCAN single point with band energies (5 atoms, 512 k-points, bands at 199 k-points): 24 s on 4 vCPUs (AMD EPYC).", "Together these used 9.0 vCPU-minutes."]}}